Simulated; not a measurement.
{"formula": "Y3ONS2", "space_group": "C2/m", "property": "point defect", "of": {"defect": "P on S's site", "site": ["S", "4i", 0.3648, 0, 0.5302]}, "method": {"name": "HSE06 supercell at one k-point, with the atoms held where r²SCAN left them after a search in PBEsol, and corrected for its size", "program": "VASP 6.6.1, with our DFT code for the band gap and the permittivities, and pydefect 0.10.1 for the correction"}, "notes": ["VASP then ran HSE06 on six of the defect's structures and on the perfect cell, with the atoms held. Those are the states that were stable in r²SCAN or might become so, and the hybrid hasn't tested any other charge. The valence-band top is the perfect cell's highest level, moved by r²SCAN's step from its k-point to the true top, and the gap of 3.2 eV is HSE06's by our DFT code.", "Only the nearest neighbours are listed, so longer bonds may be left out.", "The remaining notes are on the crystal's structure and ground state.", "The gap in r²SCAN is typically 20 to 30% too narrow, by our tests."], "caution": "Some of these results are doubtful; see the notes after them.", "values": {"host_band_gap_eV": 3.24, "stable_charges": null, "transition_levels": [{"charges": "+3/+2", "above_valence_band_eV": 0.61, "below_conduction_band_eV": 2.63}, {"charges": "+2/0", "above_valence_band_eV": null, "below_conduction_band_eV": null}, {"charges": "0/-1", "above_valence_band_eV": 1.16, "below_conduction_band_eV": 2.07}]}, "structure": {"cell": {"a": 15.134, "b": 3.825, "c": 9.522, "beta": 99.54}, "sites": [["Y", "4i", 0.0524, 0, 0.2625], ["Y", "4i", 0.1967, 0, 0.672], ["Y", "4i", 0.3895, 0, 0.0555], ["O", "4i", 0.4599, 0, 0.8613], ["N", "4i", 0.0951, 0, 0.8055], ["S", "4i", 0.2152, 0, 0.1519], ["S", "4i", 0.3648, 0, 0.5302]], "relaxed_in": "r²SCAN", "starting_structure": "a calculated one, made by putting other elements into a structure from the Materials Project or the Crystallography Open Database and relaxing it with the learned potential PET-OMat"}, "ground_state": {"method": "r²SCAN", "program": "our DFT code", "energy_above_hull_meV_per_atom": 7, "magnetic_order": "none"}, "notes_on_the_results": {"notes": ["Charges from +3 to −1 were calculated, in a supercell of 56 atoms whose images lie 9.5 Å apart. There, at one mean-value k-point, away from Γ, VASP relaxed 19 defect structures with PBEsol, and then, with r²SCAN, the best at each charge that the defect held. A relaxation stops, often at its first step in the second functional, once it is predicted to gain under 4 meV more in the first or 8 meV in the second, and that gain is counted. One that runs out of steps may have up to 50 meV left. The size correction (after Kumagai and Oba) uses a static permittivity of 12.4 to 14.9 by axis. Of two sites it is on the one that is lowest at a charge of −1, by 0.10 eV in PBEsol. Its other charges were started only there, and on another site its levels may differ.", "The study in r²SCAN has these doubts. The closed shell at a charge of +1 came out unstable beside a stable open one, from whose structure it wasn't started. So a lower form or spin of it may have been missed, and its energy and levels aren't settled. The hybrid ran only on its structures, so a level beside a charge of +1 isn't settled here either.", "As the Fermi level rises through the gap, the defect's charge seems to go from +3 to +2, then 0, then −1. (+3/+2) lies 0.61 eV above the valence-band top and 2.63 eV below the conduction-band bottom. (+2/0) isn't settled, and came out 1.12 eV above the valence-band top and 2.12 eV below the conduction-band bottom. It takes more than one electron at once, but there the charge +1 lies 0.07 eV higher, so near that a negative U isn't shown. (0/−1) lies 1.16 eV above the valence-band top and 2.07 eV below the conduction-band bottom.", "Counting from the valence-band top, the study from r²SCAN's energies, in the same gap, has (+3/+2) at 0.51 eV; (+2/0) at 1.02 eV; (0/−1) at 1.18 eV. Not all of that study's levels are settled.", "At a charge of −1, it has 5 Y at 2.72 to 3.07 Å and 1 O at 3.28 Å, where S had 5 Y at 2.76 to 3.07 Å and 1 O at 3.24 Å. At a charge of 0, with one unpaired electron and 57% of the atoms' spin on one P, it has 5 Y at 2.79 to 3.35 Å and 1 O at 3.30 Å, where S had 5 Y at 2.76 to 3.07 Å and 1 O at 3.24 Å, and lies 0.3 Å off the site. At a charge of +2, with one unpaired electron and 62% of the atoms' spin on one P and one N, it has 1 N at 1.74 Å and 1 Y at 2.70 Å, where S had 5 Y at 2.76 to 3.07 Å and 1 O at 3.24 Å (of which 4 Y are now 3.11 to 4.86 Å away and 1 O is now 4.27 Å away), and lies 1.8 Å off the site. At a charge of +3, it has 1 N at 1.69 Å and 1 S at 2.35 Å, where S had 5 Y at 2.76 to 3.07 Å and 1 O at 3.24 Å (of which 5 Y are now 3.09 to 4.73 Å away and 1 O is now 3.67 Å away), and lies 1.5 Å off the site, and one N atom has moved 1.3 Å towards the defect's site.", "HSE06 often makes so wide a gap too narrow, by a few tenths of an eV or, in the widest, by over 2 eV, so levels may lie further from one edge or both than is given, and one just inside the true gap may be missed."], "on_the_method": {"known_error": "Only two deep acceptors' levels were checked, which were 0.06 and 0.13 eV deeper than measured."}}, "run_times": {"this_property": ["Our DFT code, r²SCAN single point (14 atoms, 36 k-points): 8 s on 4 vCPUs (AMD EPYC).", "Our DFT code, HSE06 single point with band energies (14 atoms, 36 k-points, bands at 3 k-points): 80 s on 16 vCPUs (AMD EPYC).", "Our DFT code, r²SCAN single point with band energies (14 atoms, 81 k-points, bands at 4 k-points): 13 s on 4 vCPUs (AMD EPYC).", "Our DFT code, r²SCAN DFPT Γ-point phonons, permittivity and Born charges with their ground state (14 atoms, 60 k-points, further k-points of its own for the field's response): 60 s on 16 vCPUs (AMD EPYC).", "pydefect, finite-size charge corrections, 30 runs: 2 to 4 s each on 4 vCPUs, summing to 77 s.", "Its runs, timed or not, include those on the perfect crystal, and the semilocal search for the defect's structures."]}}